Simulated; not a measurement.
{"formula": "Cs2PbHgO4", "space_group": "C2", "property": "orbital make-up of the electronic states", "method": {"name": "r²SCAN, with Löwdin's projections of the states", "program": "our DFT code", "known_error": "In our tests on 61 crystals, our DFT code and VASP agreed within 0.05 eV on a centre and 1 point on a share nine times in ten, but another choice of orbitals often changes a share by 10 to 60% of itself, and typically moves a centre by 0.1 eV, or by 0.3 for an early metal's d and 0.7 for a metal's p."}, "notes": ["Our DFT code projects the states on free atoms' orbitals, made orthogonal by Löwdin's method, and our own script averages over energy, so counts and shares are approximate.", "A shell's centre is the mean energy of the middle 80% of its filled states, over all its element's atoms, and its marks are the means around their 10% and 90% points. Its count includes its share of the bonds, so a formally empty shell has one too.", "What a shell has below the lowest energy that is counted, as in the 2s bands of N, O and F, is left out, so its count can be short.", "Energies are from the valence-band top, and states are counted down to −12 eV, or −17 for Cs 5p, Pb 6s and Hg 5d. A shell may have gaps between its marks, so its centre is a mean and needn't be a level. Weight in a distant band can pull a mark far out, and the centre too.", "The shares of the highest filled and the lowest empty state are means over any states that are degenerate with them. Those within 0.3 eV can differ, since a flatter band nearby can outweigh that state.", "The rest of the states lies in shells that aren't named, such as most elements' outer s, or in no orbital, as between the atoms. Most metals' empty p shells aren't projected on, so their neighbours' counts and shares take in part of that weight.", "The empty d shell of Cs isn't projected on, so the other atoms' shares take in part of that weight.", "These states are calculated without spin–orbit coupling, which would split Cs 5p, Hg 5d and Pb 6p.", "The remaining notes are on the crystal's structure and ground state.", "The gap in r²SCAN is typically 20 to 30% too narrow, by our tests."], "structure": {"cell": {"a": 8.8, "b": 8.244, "c": 6.408, "beta": 130.89}, "sites": [["Cs", "2a", 0, 0, 0], ["Cs", "2b", 0, 0.2362, 0.5], ["Pb", "2a", 0, 0.5169, 0], ["Hg", "2b", 0, 0.7108, 0.5], ["O", "4c", 0.1371, 0.6846, 0.9072], ["O", "4c", 0.2305, 0.4223, 0.375]], "relaxed_in": "r²SCAN", "starting_structure": "a calculated one from the Alexandria database"}, "values": {"filled_shells": {"Cs 5p": {"electrons_per_atom": 5.9, "centre_eV": -6.99, "lower_mark_eV": -7.6, "upper_mark_eV": -6.1}, "Pb 6s": {"electrons_per_atom": 1.0, "centre_eV": -6.38, "lower_mark_eV": -7.8, "upper_mark_eV": -4.7}, "Pb 6p": {"electrons_per_atom": 1.0, "centre_eV": -2.4, "lower_mark_eV": -5.7, "upper_mark_eV": -1.3}, "Hg 5d": {"electrons_per_atom": 9.7, "centre_eV": -5.24, "lower_mark_eV": -6.0, "upper_mark_eV": -3.5}, "O 2p": {"electrons_per_atom": 5.0, "centre_eV": -1.32, "lower_mark_eV": -4.6, "upper_mark_eV": -0.3}}, "shares_within_0.3_eV_of_the_valence_band_top_percent": {"O 2p": 88, "Hg 5d": 6, "Pb 6p": 1, "the rest": 6}, "shares_within_0.3_eV_of_the_conduction_band_bottom_percent": {"O 2p": 47, "Pb 6s": 13, "Hg 5d": 5, "the rest": 36}, "shares_of_the_highest_filled_state_percent": {"O 2p": 83, "Hg 5d": 10, "Pb 6p": 1, "the rest": 6}, "shares_of_the_lowest_empty_state_percent": {"O 2p": 46, "Pb 6s": 11, "Hg 5d": 6, "the rest": 38}}, "ground_state": {"method": "r²SCAN", "program": "our DFT code", "energy_above_hull_meV_per_atom": 36, "magnetic_order": "none"}, "notes_on_the_results": {"notes": ["The highest energy at which Cs 5p holds most of the states is −6.33 eV, with no empty range between that and the next filled states."]}, "run_times": {"this_property": ["Our DFT code, r²SCAN single point with density of states (8 atoms, 5×5×5 k-mesh, 12×12×12 k-mesh for the density of states): 73 s on 16 vCPUs (Intel Xeon)."]}}